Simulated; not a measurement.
{"formula": "Mn2FeTaO6", "space_group": "R3", "property": "effective masses", "method": {"name": "r²SCAN+U without spin–orbit coupling or phonons, as the bare bands' conductivity masses, averaged over each edge's carriers at 300 K", "program": "The DFT code and BoltzTraP2 26.3.1"}, "notes": ["A carrier's mass is the harmonic mean over directions.", "The distance to the next band is the least at one k-point, among the states within 0.1 eV of the edge.", "The moments are held in their order, which a real crystal may have lost at 300 K. Another order, even of nearly the same energy, can halve or double a heavy mass.", "Values are capped at 50 mₑ. A heavier mass is only rough, and the interpolation's noise can make it far too light.", "These masses can depend strongly on the U, and with the same U two codes differed by a quarter in one of our tests. Real carriers in such a crystal may hop as small polarons, which are left out.", "The remaining notes are on the crystal's structure and ground state.", "A non-collinear magnetic order, of which none was calculated, may be lower.", "In our tests on oxides, the gap in r²SCAN with a U missed measured ones by 0.5 eV on average, and was about as often too wide as too narrow.", "r²SCAN+U can choose the wrong magnetic order, or give one to a crystal that really has none."], "caution": "Some of these results are doubtful; see the notes after them.", "structure": {"cell": {"a": 5.269, "c": 13.924}, "sites": [["Mn", "3a", 0, 0, 0], ["Mn", "3a", 0, 0, 0.4968], ["Fe", "3a", 0, 0, 0.7204], ["Ta", "3a", 0, 0, 0.2172], ["O", "9b", 0.0519, 0.3412, 0.2853], ["O", "9b", 0.0541, 0.7025, 0.7867]], "relaxed_in": "r²SCAN+U (U = 1.7 eV on Mn and 2.5 eV on Fe)", "starting_structure": "a calculated one from the Materials Project"}, "values": {"electron_mass_mₑ": 19, "electron_masses_by_direction_mₑ": {"in the ab plane": 13, "along c": "over 50"}, "electron_density_of_states_mass_mₑ": 19, "effective_density_of_conduction_states_at_300_K_per_cm3": 2.1e+21, "distance_to_the_next_conduction_band_of_its_spin_eV": 0.0, "hole_mass_mₑ": 11, "hole_masses_by_direction_mₑ": {"in the ab plane": 8.1, "along c": 44}, "hole_density_of_states_mass_mₑ": 18, "effective_density_of_valence_states_at_300_K_per_cm3": 1.9e+21, "distance_to_the_next_valence_band_of_its_spin_eV": 0.0}, "ground_state": {"method": "r²SCAN+U", "program": "dft", "energy_above_hull_meV_per_atom": 29, "magnetic_order": "antiferromagnetic"}, "notes_on_the_results": {"notes": ["Electrons: 13.3 mₑ in the ab plane and 120 along c, with a harmonic mean of 19.0. Their density-of-states mass, with all bands and valleys, is 19.3 mₑ. At the edge's own wavevector, the next band of its spin lies 0.14 eV higher. Among the states within 0.1 eV of the edge, that vertical distance falls to zero.", "The magnetic cell is twice as large as the crystal's primitive cell. That folds the bands, so the next band can be the same one, brought from another wavevector."], "on_the_method": {"known_error": "We have no test on magnets or on bands as narrow as its electrons' and holes', whose masses depend strongly on the functional and the U, and whose real carriers often hop as small polarons."}}, "run_times": {"this_property": ["r²SCAN+U single point with band energies, 6 runs (20 atoms, 196 k-points, spin-polarised): from 12 s (bands at 1 k-point) to 96 s (bands at 320 k-points) on 16 vCPUs (AMD EPYC), summing to 5.2 min.", "BoltzTraP2, band interpolation and Boltzmann transport (20 atoms, 14 bands, 353 irreducible k-points): 12 s on 4 vCPUs (Intel Xeon).", "Together these used 83 vCPU-minutes."]}}